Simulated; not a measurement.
{"formula": "CaBiVO5", "space_group": "P-1", "property": "Bader charges", "method": {"name": "r²SCAN, with Bader's analysis of the density", "program": "our DFT code", "known_error": "In our tests on over 100 crystals, our DFT code's and VASP's mean charges of an element differed by 0.01 e in the median, and by about 0.3 e at most, in perchlorates, where our DFT code's match a calculation with all the electrons."}, "notes": ["Sites are numbered by element in the order of the structure's list, and are given only where an element's atoms differ by 0.05 e or more.", "A Bader charge is not an oxidation state: in a salt it's usually smaller, and in an alloy it also counts how the atoms share the space.", "Our own script averages the atoms' charges, and gives any maximum of the density on a bond between two like atoms of a non-metal or metalloid to those atoms.", "The values leave out spin–orbit coupling."], "caution": "The crystal's structure or ground state is in some doubt; see the notes after the results.", "values": {"mean_charges_e": {"Ca": 1.65, "Bi": 1.96, "V": 2.25, "O": -1.17}, "charges_of_unlike_sites_e": {"O1": -1.19, "O2": -1.14, "O3": -1.16, "O4": -1.27, "O5": -1.1}, "mean_basin_volumes_Å3": {"Ca": 12.1, "Bi": 20.0, "V": 7.5, "O": 15.7}}, "structure": {"cell": {"a": 5.601, "b": 6.995, "c": 6.998, "alpha": 69.53, "beta": 66.89, "gamma": 84.25}, "sites": [["Ca", "2i", 0.115, 0.1258, 0.1862], ["Bi", "2i", 0.441, 0.2473, 0.4889], ["V", "2i", 0.2166, 0.6612, 0.123], ["O", "2i", 0.0422, 0.1852, 0.8036], ["O", "2i", 0.1641, 0.41, 0.2921], ["O", "2i", 0.2502, 0.68, 0.862], ["O", "2i", 0.2829, 0.0014, 0.4618], ["O", "2i", 0.479, 0.7626, 0.1175]], "relaxed_in": "r²SCAN", "starting_structure": "a calculated one from the Open Quantum Materials Database"}, "ground_state": {"method": "r²SCAN", "program": "our DFT code", "energy_above_hull_meV_per_atom": 10, "magnetic_order": "none"}, "notes_on_the_results": {"notes": ["The remaining notes are on the crystal's structure and ground state.", "The crystal lies 10 meV per atom above another structure of this formula, a measured one (COD 2002619) in space group Pbca.", "Without spin–orbit coupling, a wide gap in r²SCAN of an oxide of Bi is typically within about 10% of the measured edge of absorption."]}, "run_times": {"this_property": ["Our DFT code, r²SCAN single point with Bader charges (16 atoms, 180 k-points): 17 s on 16 vCPUs (Intel Xeon)."]}}